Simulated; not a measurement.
{"formula": "La6Ni2Ru", "space_group": "P2_1/c", "property": "Bader charges", "method": {"name": "r²SCAN, with Bader's analysis of the density", "program": "our DFT code", "known_error": "In our tests on over 100 crystals, our DFT code's and VASP's mean charges of an element differed by 0.01 e in the median, and by about 0.3 e at most, in perchlorates, where our DFT code's match a calculation with all the electrons."}, "notes": ["Sites are numbered by element in the order of the structure's list, and are given only where an element's atoms differ by 0.05 e or more.", "A Bader charge is not an oxidation state: in a salt it's usually smaller, and in an alloy it also counts how the atoms share the space.", "Our own script averages the atoms' charges, and gives any maximum of the density on a bond between two like atoms of a non-metal or metalloid to those atoms.", "Electrons between the atoms, as in an electride, count as an atom's unless the density has a maximum there."], "values": {"mean_charges_e": {"La": 0.82, "Ni": -1.6, "Ru": -1.74}, "charges_of_unlike_sites_e": {"La1": 0.83, "La2": 0.77, "La3": 0.86}, "mean_basin_volumes_Å3": {"La": 30.4, "Ni": 27.9, "Ru": 28.7}}, "structure": {"cell": {"a": 6.842, "b": 7.335, "c": 12.278, "beta": 119.82}, "sites": [["La", "4e", 0.0822, 0.0688, 0.2458], ["La", "4e", 0.2647, 0.6819, 0.0863], ["La", "4e", 0.3967, 0.1817, 0.0715], ["Ni", "4e", 0.3294, 0.1055, 0.7827], ["Ru", "2a", 0, 0, 0]], "relaxed_in": "r²SCAN", "starting_structure": "a calculated one from the Alexandria database"}, "ground_state": {"method": "r²SCAN", "program": "our DFT code", "energy_above_hull_meV_per_atom": 51, "magnetic_order": "none"}, "run_times": {"this_property": ["Our DFT code, r²SCAN single point with Bader charges (18 atoms, 180 k-points): 34 s on 16 vCPUs (AMD EPYC)."]}}